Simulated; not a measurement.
{"material": "amorphous SiO₂/largely crystalline HfO₂ with an oxide layer of 75% Al and 25% Li", "family": "dipole layers between amorphous silica and largely crystalline hafnia", "design": {"dopant": "Al", "codopant": "Li", "share": 25}, "added_cations_1e14_per_cm2": {"Al": 5.44, "Li": 1.81}, "method": "Learned potentials made this structure. NEP89 quenched the two films, and PET-MAD relaxed them, and then, with every mass set to 25 u, melted the middle of the stack at 5000 K, held it at 3200 K for 4.5 ps, cooled it to 1400 K in 9 ps and then to 100 K, and relaxed it. r²SCAN at 500 eV (PAW, Γ point, dipole correction) then relaxed it for up to 12 steps, towards 0.12 eV/Å. Atoms tagged 0 stayed where the potentials put them, and those tagged 2 moved as one body. The undoped stacks' and crystalline oxides' values were calculated beforehand in the DFT code, with the same PAW files. A threshold shift is the vacuum step of a blank, which is the same stack with a layer of HfO₂, less this stack's.", "check_against_measurements": "This method missed its check: for six elements, differences between mean shifts were 0.32 V off, where 0.25 was allowed and predicting no change gives 0.44. That supports a large change's direction, and not its size. The other quantities are unchecked. Measured with Al alone, in other stacks: +40 mV for each 10¹⁴/cm² (Suarez-Segovia et al., IEEE Electron Device Letters), and +0.12 V for 0.56 nm of its oxide (Zheng et al., IEEE Transactions on Electron Devices, 2022). No measured shift was compared for Li.", "limits": "There is no silicon channel, gate metal or fixed charge, and the layer was put at the interface by hand. The potentials have no explicit long-range electrostatics. PET-MAD's energies favour large dipoles more than r²SCAN's do, so it probably exaggerates differences between layers. The slab's free faces can set its gap. The melt's height is fixed by an assumed volume for each oxide, which the added thickness mostly repeats.", "note": "This is one small glass. Its step scatters from glass to glass by 0.6 to 1.2 V, depending on the layer, so only the mean of many is a prediction. A state's shares are as the DFT code divides it among the atoms, and another division would give other shares.", "zero_of_the_shifts": "The blank only adds HfO₂ to HfO₂, which should shift nothing, yet its vacuum step lies 0.26 ± 0.05 V from that of the stack with no layer, for an unknown cause. So the zero of these shifts is unsure by about that much, and those from the blank were mostly more negative than the measured ones.", "threshold_shift_of_all_cells_V": {"mean": -0.305, "standard_error": 0.081, "cells": 128, "mean_from_the_stack_with_no_layer": -0.041}, "r2SCAN": {"vacuum_step_hafnia_less_silica_eV": -1.479, "slab_gap_eV": 3.587, "highest_filled_state_shares": {"Si": 0.01, "O": 0.94, "Hf": 0.03, "Li": 0.01, "Al": 0.0}, "lowest_empty_state_shares": {"Si": 0.0, "O": 0.39, "Hf": 0.61, "Li": 0.0, "Al": 0.0}, "threshold_shift_V": -0.353, "largest_force_left_eV_per_angstrom": 0.116, "dopants": {"Al": {"effective_coordination_number": 4.5, "oxygen_bond_angstrom": 1.829, "share_of_its_oxygens_on_Si": 0.43, "share_of_its_oxygens_on_Hf": 0.57}, "Li": {"effective_coordination_number": 2.67, "oxygen_bond_angstrom": 1.892, "share_of_its_oxygens_on_Si": 0.5, "share_of_its_oxygens_on_Hf": 0.33}}, "Si_O_Si_bridges": 42, "oxygens_on_one_Si": 12, "O_O_bonds": 0}, "structure_from_the_learned_potentials": {"cell_angstrom": [10.5, 10.5, 28.0], "elements": "Si O O O O Si O Si O O O O O O O O Si O O O O Si Si O Si Si Si Si O O O O O O O O O Si O O O Si Si O O O Si O Si Si Si Si O O Si O O O O O O O Si Si O O Si Si O Si O O Hf O O O Hf O O Hf O Hf Hf Hf O O O Hf Hf Hf O O O O O O O O O O O Hf O Hf Hf O O O Hf Hf O Hf O Hf O O O O O Hf Hf O O O O O Hf O O O O Hf Hf O Hf O O O O O O O Hf Hf O Li O O O Al Al O Al O O O O Al Li Al O Al", "tags": "111110011001101000000000011101110111111111001001100110110110101100000001212111111121211212121212122122221121111111212222212221112212211122221222111111111111111111", "positions_angstrom": [[1.703, 9.564, 11.321], [5.892, 4.094, 11.321], [5.153, 0.413, 12.851], [2.201, 7.994, 11.124], [4.22, 0.286, 10.324], [8.188, 0.898, 6.773], [1.486, 5.811, 5.124], [3.994, 0.885, 11.838], [8.269, 5.346, 11.527], [5.612, 6.841, 7.121], [10.018, 4.666, 8.383], [8.146, 3.219, 10.035], [9.209, 4.991, 16.945], [2.063, 1.444, 7.744], [8.649, 9.341, 10.366], [3.98, 1.221, 5.795], [5.26, 0.381, 6.366], [0.76, 6.857, 7.439], [5.217, 0.581, 7.967], [10.128, 4.132, 5.877], [8.543, 2.496, 7.1], [6.962, 6.324, 7.919], [1.515, 7.2, 6.033], [6.756, 0.891, 5.961], [4.861, 9.972, 9.075], [1.158, 6.734, 10.899], [9.553, 2.515, 10.441], [8.727, 10.146, 14.884], [9.312, 0.175, 5.799], [3.898, 2.504, 11.963], [7.002, 6.826, 14.811], [3.473, 5.196, 12.197], [3.102, 7.544, 6.247], [0.222, 9.391, 12.035], [5.075, 4.123, 13.86], [2.6, 0.06, 12.233], [6.221, 9.347, 9.667], [10.324, 2.591, 12.739], [1.539, 10.294, 9.892], [10.355, 1.723, 9.257], [6.726, 5.472, 9.297], [5.951, 0.293, 14.253], [1.259, 4.335, 5.838], [4.125, 8.691, 8.382], [1.595, 5.755, 9.702], [7.865, 5.227, 7.054], [2.407, 1.551, 6.114], [8.589, 7.856, 12.623], [8.408, 7.309, 14.171], [0.943, 5.465, 8.26], [9.067, 4.085, 7.132], [7.699, 9.169, 9.076], [9.41, 3.708, 13.531], [0.387, 9.993, 7.663], [9.474, 8.491, 11.43], [0.996, 2.268, 13.744], [1.448, 0.438, 5.418], [9.472, 1.541, 11.795], [7.494, 10.364, 13.86], [7.754, 7.709, 8.352], [0.024, 3.588, 11.342], [8.077, 10.421, 8.118], [7.248, 4.562, 10.568], [4.576, 4.016, 12.319], [0.643, 8.482, 5.481], [5.111, 9.277, 6.042], [0.287, 9.986, 6.04], [4.492, 8.036, 6.925], [2.027, 2.975, 5.38], [0.948, 0.635, 8.664], [1.867, 4.512, 7.341], [0.832, 6.007, 12.333], [8.517, 9.593, 21.337], [6.58, 3.729, 17.961], [4.637, 9.586, 22.824], [3.863, 2.585, 19.176], [10.191, 0.9, 18.783], [5.924, 9.479, 19.149], [0.533, 0.437, 16.968], [2.338, 6.156, 17.167], [8.215, 0.23, 16.338], [4.849, 7.777, 18.754], [0.683, 0.832, 22.434], [2.684, 6.521, 13.69], [7.402, 0.844, 21.054], [6.119, 6.174, 19.049], [8.535, 7.771, 17.586], [5.934, 0.839, 22.448], [7.325, 5.964, 17.404], [3.274, 6.077, 21.343], [3.424, 9.481, 19.166], [1.828, 9.579, 22.862], [3.58, 7.985, 16.974], [4.637, 6.081, 22.825], [3.508, 6.225, 19.105], [1.829, 6.077, 22.862], [7.235, 4.344, 15.51], [7.082, 6.093, 22.876], [1.832, 2.578, 22.861], [2.156, 8.278, 14.082], [4.687, 4.337, 20.86], [0.685, 7.83, 22.439], [4.683, 0.834, 20.862], [0.684, 4.33, 22.438], [2.028, 9.586, 17.555], [3.156, 0.877, 17.442], [4.64, 2.589, 22.817], [6.088, 1.687, 15.08], [7.24, 2.386, 16.505], [10.177, 7.614, 18.695], [8.801, 5.922, 19.243], [4.675, 0.701, 18.786], [2.022, 5.552, 15.297], [9.995, 4.246, 18.698], [9.93, 0.844, 20.851], [0.932, 2.614, 18.761], [9.934, 7.838, 20.855], [4.687, 7.829, 20.865], [9.887, 9.593, 22.809], [5.934, 4.339, 22.45], [8.52, 6.093, 21.343], [6.141, 7.954, 17.078], [7.405, 7.841, 21.058], [7.083, 2.59, 22.87], [7.08, 9.59, 22.867], [8.717, 9.864, 19.16], [4.834, 4.496, 18.612], [5.308, 5.567, 16.705], [2.156, 0.829, 21.046], [9.888, 6.087, 22.816], [8.878, 2.495, 19.084], [8.518, 2.594, 21.339], [3.273, 9.58, 21.345], [1.02, 7.84, 17.158], [7.358, 9.528, 17.739], [9.337, 5.957, 14.214], [9.932, 4.341, 20.854], [2.16, 7.828, 21.053], [7.404, 4.346, 21.059], [2.156, 4.329, 21.048], [0.746, 9.53, 19.073], [9.89, 2.589, 22.811], [5.936, 7.837, 22.452], [3.272, 2.581, 21.34], [5.285, 9.652, 15.185], [2.232, 3.557, 14.715], [10.203, 7.353, 10.516], [4.53, 6.757, 14.53], [3.12, 4.257, 17.513], [5.744, 5.354, 14.919], [9.008, 4.354, 15.226], [1.556, 2.712, 16.154], [4.956, 8.025, 15.674], [8.995, 8.548, 15.036], [0.837, 5.806, 18.557], [6.328, 1.005, 17.761], [10.11, 0.338, 14.517], [0.313, 1.694, 15.495], [0.917, 9.575, 13.907], [2.409, 2.598, 17.667], [9.24, 2.624, 15.897], [9.688, 5.205, 12.515]]}, "structure_after_r2SCAN": {"cell_angstrom": [10.5, 10.5, 28.0], "elements": "Si O O O O Si O Si O O O O O O O O Si O O O O Si Si O Si Si Si Si O O O O O O O O O Si O O O Si Si O O O Si O Si Si Si Si O O Si O O O O O O O Si Si O O Si Si O Si O O Hf O O O Hf O O Hf O Hf Hf Hf O O O Hf Hf Hf O O O O O O O O O O O Hf O Hf Hf O O O Hf Hf O Hf O Hf O O O O O Hf Hf O O O O O Hf O O O O Hf Hf O Hf O O O O O O O Hf Hf O Li O O O Al Al O Al O O O O Al Li Al O Al", "tags": "111110011001101000000000011101110111111111001001100110110110101100000001212111111121211212121212122122221121111111212222212221112212211122221222111111111111111111", "positions_angstrom": [[1.702, 9.502, 11.296], [5.904, 3.954, 11.214], [5.165, 0.278, 12.821], [2.222, 7.955, 11.042], [4.179, 0.232, 10.313], [8.188, 0.898, 6.773], [1.486, 5.811, 5.124], [3.99, 0.766, 11.841], [8.287, 5.221, 11.472], [5.612, 6.841, 7.121], [10.018, 4.666, 8.383], [8.125, 3.168, 9.913], [9.388, 4.724, 16.777], [2.063, 1.444, 7.744], [8.676, 9.291, 10.339], [3.98, 1.221, 5.795], [5.26, 0.381, 6.366], [0.76, 6.857, 7.439], [5.217, 0.581, 7.967], [10.128, 4.132, 5.877], [8.543, 2.496, 7.1], [6.962, 6.324, 7.919], [1.515, 7.2, 6.033], [6.756, 0.891, 5.961], [4.861, 9.972, 9.075], [1.193, 6.687, 10.849], [9.52, 2.468, 10.331], [8.802, 9.953, 14.728], [9.312, 0.175, 5.799], [3.891, 2.378, 11.927], [7.048, 6.593, 14.628], [3.525, 5.045, 12.088], [3.102, 7.544, 6.247], [0.235, 9.251, 12.007], [5.138, 3.899, 13.753], [2.613, -0.063, 12.246], [6.228, 9.36, 9.67], [10.347, 2.442, 12.602], [1.499, 10.32, 9.924], [10.335, 1.726, 9.149], [6.718, 5.469, 9.29], [6.028, 0.106, 14.174], [1.259, 4.335, 5.838], [4.125, 8.691, 8.382], [1.656, 5.707, 9.671], [7.865, 5.227, 7.054], [2.407, 1.551, 6.114], [8.594, 7.702, 12.51], [8.455, 7.102, 14.035], [0.943, 5.465, 8.26], [9.067, 4.085, 7.132], [7.698, 9.168, 9.066], [9.448, 3.54, 13.411], [0.387, 9.993, 7.663], [9.489, 8.385, 11.356], [1.047, 2.094, 13.548], [1.448, 0.438, 5.418], [9.459, 1.448, 11.644], [7.563, 10.204, 13.722], [7.754, 7.709, 8.352], [0.017, 3.511, 11.24], [8.077, 10.421, 8.118], [7.244, 4.489, 10.497], [4.611, 3.861, 12.225], [0.643, 8.482, 5.481], [5.111, 9.277, 6.042], [0.287, 9.986, 6.04], [4.492, 8.036, 6.925], [2.027, 2.975, 5.38], [0.948, 0.635, 8.664], [1.867, 4.512, 7.341], [0.871, 5.912, 12.25], [8.677, 9.228, 21.128], [6.748, 3.444, 17.835], [4.796, 9.222, 22.614], [4.003, 2.227, 18.968], [10.341, 0.54, 18.556], [6.086, 9.134, 18.961], [0.674, 0.098, 16.737], [2.498, 5.817, 17.013], [8.359, 0.006, 16.214], [4.999, 7.436, 18.561], [0.842, 0.467, 22.225], [2.747, 6.298, 13.604], [7.562, 0.48, 20.845], [6.265, 5.846, 18.892], [8.671, 7.428, 17.402], [6.094, 0.474, 22.238], [7.47, 5.636, 17.266], [3.434, 5.713, 21.134], [3.576, 9.125, 18.962], [1.987, 9.215, 22.652], [3.724, 7.667, 16.799], [4.796, 5.716, 22.616], [3.655, 5.876, 18.916], [1.989, 5.712, 22.652], [7.358, 4.123, 15.407], [7.242, 5.728, 22.666], [1.992, 2.213, 22.652], [2.239, 8.05, 14.063], [4.846, 3.972, 20.65], [0.845, 7.465, 22.229], [4.843, 0.47, 20.653], [0.844, 3.965, 22.228], [2.169, 9.238, 17.334], [3.31, 0.52, 17.234], [4.8, 2.224, 22.607], [6.189, 1.474, 15.03], [7.414, 2.107, 16.425], [10.316, 7.262, 18.492], [8.952, 5.566, 19.048], [4.816, 0.342, 18.588], [2.124, 5.228, 15.145], [10.165, 3.895, 18.501], [10.089, 0.479, 20.641], [1.088, 2.248, 18.548], [10.094, 7.473, 20.645], [4.847, 7.464, 20.656], [10.047, 9.228, 22.599], [6.093, 3.975, 22.24], [8.68, 5.728, 21.134], [6.284, 7.637, 16.894], [7.565, 7.476, 20.848], [7.242, 2.226, 22.66], [7.239, 9.226, 22.657], [8.88, 9.489, 18.953], [4.968, 4.162, 18.432], [5.399, 5.261, 16.576], [2.316, 0.465, 20.837], [10.048, 5.723, 22.607], [9.022, 2.139, 18.843], [8.678, 2.229, 21.129], [3.432, 9.216, 21.135], [1.162, 7.48, 16.983], [7.498, 9.204, 17.553], [9.416, 5.782, 14.094], [10.091, 3.976, 20.644], [2.32, 7.463, 20.844], [7.564, 3.982, 20.85], [2.316, 3.964, 20.839], [0.911, 9.2, 18.864], [10.05, 2.224, 22.601], [6.095, 7.472, 22.243], [3.432, 2.216, 21.13], [5.43, 9.411, 15.086], [2.386, 3.293, 14.55], [10.231, 7.267, 10.429], [4.602, 6.495, 14.409], [3.258, 3.908, 17.327], [5.84, 5.103, 14.8], [9.12, 4.126, 15.094], [1.757, 2.352, 15.942], [5.09, 7.766, 15.511], [9.027, 8.35, 14.908], [0.999, 5.446, 18.389], [6.495, 0.698, 17.645], [10.182, 0.122, 14.324], [0.446, 1.43, 15.306], [0.904, 9.221, 13.894], [2.576, 2.239, 17.468], [9.397, 2.38, 15.745], [9.748, 5.043, 12.395]]}, "run_times": ["melt and quench of 2 cells with the learned potential PET-MAD, 64 runs (162 atoms): 2,732 to 5,122 s each on 4 vCPUs (AMD EPYC, Intel Xeon).", "r²SCAN relaxation, 128 runs (162 atoms): 128 to 1,038 s each on 16 vCPUs (AMD EPYC, Intel Xeon).", "HSE06 single point, 4 runs (162 atoms): 562 to 957 s each on 16 vCPUs (AMD EPYC, Intel Xeon)."]}